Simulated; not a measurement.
{"series": "Core levels after a step on hydroxylated monoclinic HfO₂(001), with 7.6 bridging OH per nm²: first HfL₄ binds at O–H and loses L as HL; and in this step the grafted group loses L as HL to another O–H", "what_changes": "the ligand L", "about": "These values are gathered from the members' own records, and the series may have further members that aren't given here. A pair of members is compared in the methods that have both. The methods disagree on it if two put it in opposite orders, each by more than any stated margin, and it's otherwise too close to tell if one is within that margin. Signs are counted likewise. A percentage is null where the mean size is within the margin. Agreement between methods doesn't show that they're right.", "quantities": [{"quantity": "Hf 4f7/2 binding energy from the clean face's vacuum level, in eV", "methods_and_checks": ["Plane-wave PAW DFT in VASP 6.6.1, as the difference of total energies with and without a core hole, corrected on a surface for the hole's periodic images. Each functional takes the same structure, which r²SCAN+rVV10 in our DFT code relaxed, mostly from a learned potential's proposal. Each element's binding energies are tied to one measured line, so the functionals' agreement on their size shows little, and it's their changes between members that test them. The runs have a frozen core, and on our test molecules r²SCAN's 2p shifts of Al, Si, P and S were on average 6 to 7% larger than all-electron PySCF's, by up to 0.6 eV, and some metals' were off by as large a share or more. A small shift whose initial- and final-state parts nearly cancel can be off by a larger one. A member with unlike atoms of an element gives the sort that its note names. Unless the quantity names an element, that atom can be of another element from one member to the next, as the one that binds comes first. Outside metals each face has its own zero, its vacuum level, so a change of binding energy between faces includes that of their potentials, and spectra wouldn't show it as it stands. Members can differ in their site and coverage, and their own records have the known errors."], "members": [{"member": "Cl", "note": "4f7/2 of Hf in Cl2Hf, bonded to 2 Cl, and to 3 O of the surface; its sort is unchecked against measurements", "r²SCAN": 21.64, "HSE06": 21.65, "PBEsol": 21.26}, {"member": "NEtMe", "note": "4f7/2 of Hf in C6H16HfN2, bonded to 2 N, and to 3 O of the surface; its sort is unchecked against measurements", "r²SCAN": 20.85, "HSE06": 20.85, "PBEsol": 20.52}, {"member": "NMe₂", "note": "4f7/2 of Hf in C4H12HfN2, bonded to 2 N, and to 3 O of the surface; its sort is unchecked against measurements", "r²SCAN": 20.88, "HSE06": 20.88, "PBEsol": 20.56}], "agreement": {"margin": 0.1, "all methods": {"on_each_member's_sign": {"agree": 3, "disagree": 0}, "on_each_pair's_order": {"agree": 2, "disagree": 0, "too_close_to_tell": 1}}, "HSE06 against r²SCAN": {"on_each_member's_sign": {"agree": 3, "disagree": 0}, "on_each_pair's_order": {"agree": 2, "disagree": 0, "too_close_to_tell": 1}, "mean_difference": 0.00333, "mean_absolute_difference_as_percent_of_the_mean_size": 0.0, "mean_absolute_difference_in_changes_between_members_as_percent_of_their_mean_size": 1.3}, "PBEsol against r²SCAN": {"on_each_member's_sign": {"agree": 3, "disagree": 0}, "on_each_pair's_order": {"agree": 2, "disagree": 0, "too_close_to_tell": 1}, "mean_difference": -0.343, "mean_absolute_difference_as_percent_of_the_mean_size": 1.6, "mean_absolute_difference_in_changes_between_members_as_percent_of_their_mean_size": 7.6}}}, {"quantity": "shift from the substrate's own line, of a surface atom that the species has changed, in eV", "methods_and_checks": ["Plane-wave PAW DFT in VASP 6.6.1, as the difference of total energies with and without a core hole, corrected on a surface for the hole's periodic images. Each functional takes the same structure, which r²SCAN+rVV10 in our DFT code relaxed, mostly from a learned potential's proposal. Each element's binding energies are tied to one measured line, so the functionals' agreement on their size shows little, and it's their changes between members that test them. The runs have a frozen core, and on our test molecules r²SCAN's 2p shifts of Al, Si, P and S were on average 6 to 7% larger than all-electron PySCF's, by up to 0.6 eV, and some metals' were off by as large a share or more. A small shift whose initial- and final-state parts nearly cancel can be off by a larger one. A member with unlike atoms of an element gives the sort that its note names. Unless the quantity names an element, that atom can be of another element from one member to the next, as the one that binds comes first. Outside metals each face has its own zero, its vacuum level, so a change of binding energy between faces includes that of their potentials, and spectra wouldn't show it as it stands. Members can differ in their site and coverage, and their own records have the known errors."], "members": [{"member": "Cl", "note": "4f7/2 of surface Hf bonded to 6 O, and to Cl of the species; its sort is unchecked against measurements", "r²SCAN": 0.46, "HSE06": 0.49, "PBEsol": 0.42}, {"member": "NEtMe", "note": "4f7/2 of surface Hf bonded to 6 O, and to N of the species; its sort is unchecked against measurements", "r²SCAN": -0.06, "HSE06": -0.04, "PBEsol": -0.07}, {"member": "NMe₂", "note": "4f7/2 of surface Hf bonded to 6 O, and to N of the species; its sort is unchecked against measurements", "r²SCAN": -0.05, "HSE06": -0.04, "PBEsol": -0.05}], "agreement": {"margin": 0.1, "all methods": {"on_each_member's_sign": {"agree": 1, "disagree": 0, "too_close_to_tell": 2}, "on_each_pair's_order": {"agree": 2, "disagree": 0, "too_close_to_tell": 1}}, "HSE06 against r²SCAN": {"on_each_member's_sign": {"agree": 1, "disagree": 0, "too_close_to_tell": 2}, "on_each_pair's_order": {"agree": 2, "disagree": 0, "too_close_to_tell": 1}, "mean_difference": 0.02, "mean_absolute_difference_as_percent_of_the_mean_size": 10.5, "mean_absolute_difference_in_changes_between_members_as_percent_of_their_mean_size": 3.8}, "PBEsol against r²SCAN": {"on_each_member's_sign": {"agree": 1, "disagree": 0, "too_close_to_tell": 2}, "on_each_pair's_order": {"agree": 2, "disagree": 0, "too_close_to_tell": 1}, "mean_difference": -0.0167, "mean_absolute_difference_as_percent_of_the_mean_size": 8.8, "mean_absolute_difference_in_changes_between_members_as_percent_of_their_mean_size": 7.7}}}, {"quantity": "N 1s binding energy from the clean face's vacuum level, in eV", "methods_and_checks": ["Plane-wave PAW DFT in VASP 6.6.1, as the difference of total energies with and without a core hole, corrected on a surface for the hole's periodic images. Each functional takes the same structure, which r²SCAN+rVV10 in our DFT code relaxed, mostly from a learned potential's proposal. Each element's binding energies are tied to one measured line, so the functionals' agreement on their size shows little, and it's their changes between members that test them. The runs have a frozen core, and on our test molecules r²SCAN's 2p shifts of Al, Si, P and S were on average 6 to 7% larger than all-electron PySCF's, by up to 0.6 eV, and some metals' were off by as large a share or more. A small shift whose initial- and final-state parts nearly cancel can be off by a larger one. A member with unlike atoms of an element gives the sort that its note names. Unless the quantity names an element, that atom can be of another element from one member to the next, as the one that binds comes first. Outside metals each face has its own zero, its vacuum level, so a change of binding energy between faces includes that of their potentials, and spectra wouldn't show it as it stands. Members can differ in their site and coverage, and their own records have the known errors."], "members": [{"member": "NEtMe", "note": "1s of N in C6H16HfN2, bonded to 2 C and Hf, and to Hf of the surface; its sort is unchecked against measurements", "r²SCAN": 402.83, "HSE06": 402.97, "PBEsol": 402.97}, {"member": "NMe₂", "note": "1s of N in C4H12HfN2, bonded to 2 C and Hf, and to Hf of the surface; its sort is unchecked against measurements", "r²SCAN": 403.01, "HSE06": 403.14, "PBEsol": 403.15}], "agreement": {"margin": 0.1, "all methods": {"on_each_member's_sign": {"agree": 2, "disagree": 0}, "on_each_pair's_order": {"agree": 1, "disagree": 0}}, "HSE06 against r²SCAN": {"on_each_member's_sign": {"agree": 2, "disagree": 0}, "on_each_pair's_order": {"agree": 1, "disagree": 0}, "mean_difference": 0.135, "mean_absolute_difference_as_percent_of_the_mean_size": 0.0, "mean_absolute_difference_in_changes_between_members_as_percent_of_their_mean_size": 5.6}, "PBEsol against r²SCAN": {"on_each_member's_sign": {"agree": 2, "disagree": 0}, "on_each_pair's_order": {"agree": 1, "disagree": 0}, "mean_difference": 0.14, "mean_absolute_difference_as_percent_of_the_mean_size": 0.0, "mean_absolute_difference_in_changes_between_members_as_percent_of_their_mean_size": 0.0}}}, {"quantity": "C 1s binding energy from the clean face's vacuum level, in eV", "methods_and_checks": ["Plane-wave PAW DFT in VASP 6.6.1, as the difference of total energies with and without a core hole, corrected on a surface for the hole's periodic images. Each functional takes the same structure, which r²SCAN+rVV10 in our DFT code relaxed, mostly from a learned potential's proposal. Each element's binding energies are tied to one measured line, so the functionals' agreement on their size shows little, and it's their changes between members that test them. The runs have a frozen core, and on our test molecules r²SCAN's 2p shifts of Al, Si, P and S were on average 6 to 7% larger than all-electron PySCF's, by up to 0.6 eV, and some metals' were off by as large a share or more. A small shift whose initial- and final-state parts nearly cancel can be off by a larger one. A member with unlike atoms of an element gives the sort that its note names. Unless the quantity names an element, that atom can be of another element from one member to the next, as the one that binds comes first. Outside metals each face has its own zero, its vacuum level, so a change of binding energy between faces includes that of their potentials, and spectra wouldn't show it as it stands. Members can differ in their site and coverage, and their own records have the known errors."], "members": [{"member": "NEtMe", "note": "1s of C in C6H16HfN2, bonded to 3 H and N; its sort is unchecked against measurements", "r²SCAN": 290.43, "HSE06": 290.5, "PBEsol": 290.36}, {"member": "NMe₂", "note": "1s of C in C4H12HfN2, bonded to 3 H and N; its sort is unchecked against measurements", "r²SCAN": 290.54, "HSE06": 290.6, "PBEsol": 290.47}], "agreement": {"margin": 0.1, "all methods": {"on_each_member's_sign": {"agree": 2, "disagree": 0}, "on_each_pair's_order": {"agree": 0, "disagree": 0, "too_close_to_tell": 1}}, "HSE06 against r²SCAN": {"on_each_member's_sign": {"agree": 2, "disagree": 0}, "on_each_pair's_order": {"agree": 0, "disagree": 0, "too_close_to_tell": 1}, "mean_difference": 0.065, "mean_absolute_difference_as_percent_of_the_mean_size": 0.0, "mean_absolute_difference_in_changes_between_members_as_percent_of_their_mean_size": 9.1}, "PBEsol against r²SCAN": {"on_each_member's_sign": {"agree": 2, "disagree": 0}, "on_each_pair's_order": {"agree": 1, "disagree": 0}, "mean_difference": -0.07, "mean_absolute_difference_as_percent_of_the_mean_size": 0.0, "mean_absolute_difference_in_changes_between_members_as_percent_of_their_mean_size": 0.0}}}]}